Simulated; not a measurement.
{"material": "amorphous Ta₅₇Hf₂₉Al₁₄ oxide", "family": "optical oxide films and glasses", "design": {"base": "Ta", "second": "Al", "second_percent": 14, "third": "Hf", "third_percent": 29, "fourth": null, "fourth_percent": 0}, "nominal_atomic_percent": {"Al": 4.35, "Hf": 9.02, "O": 68.9, "Ta": 17.73}, "method": "One cell of this glass, which learned potentials quenched from the melt and DFT then relaxed. One cell's values scatter about the glass's. Springs kept the hot anions from pairing. So fast a quench leaves more disorder than a real glass has, and the composition may really crystallise or unmix. VASP then calculated the cells in r²SCAN+rVV10 at one k-point, without spin. A cell counts as relaxed if no force is over 0.15 eV/Å. A learned potential proposes how the ions follow a strain or a field, and directions in which it slides are pinned. That can leave one cell's modulus a fifth too high. The moduli are Voigt's averages, an upper bound. Neighbours are counted within 1.32 times the cation's usual distance to its three nearest anions, and their means are over the cations. The mean bond length averages each kind of bond's median. The formation energy is from the elements' crystals and molecules, whose runs had their own cutoff and k-meshes, with no correction. The electrons' responses are plain r²SCAN's. The spectrum is of independent electrons on a finer mesh, with the empty bands raised by HSE06's shift. Tauc's line is fitted where α is 30,000 to 200,000 per cm, and no gap is given where it ends well below the cells' lowest transitions. The index is at 633 nm, from ε∞ in a finite field, with that spectrum's dispersion.", "check_against_measurements": {"summary": "Against measurements on dense films and bulk glasses of oxides and oxynitrides, this method's mean error, and its root-mean-square error in a change, were: density 1% low and 5% (45 cases); Young's modulus 18% low and 21% (29 cases); index 1% high and 3% (34 cases); dielectric constant κ 3% low and 37% (76 cases); Tauc gap 13% low and 23% (31 cases, and 1 with no value). Over amorphous materials of all sorts, they were 1% high and 2% for 50 bond lengths, and 1% high and 13% for 53 coordination numbers. No formation energy or thermal conductivity was compared.", "properties": {"density": {"bar": "met", "least_change_taken_as_resolved": "12%"}, "Young's modulus": {"bar": "missed, with an error in a change of 21% (23% among films), against a bar of 11% and 64% for predicting no change", "least_change_taken_as_resolved": "26%"}, "refractive index": {"bar": "missed, with an error in a change of 4.1% among films, against a bar of 3.5% and 19% for predicting no change", "least_change_taken_as_resolved": "7%"}, "dielectric constant κ": {"bar": "missed, with an error in a change of 37% (45% among films), against a bar of 15% and 90% for predicting no change", "least_change_taken_as_resolved": "57%"}, "Tauc gap": {"bar": "missed, with an error in a change of 23%, against a bar of 9% and 39% for predicting no change", "least_change_taken_as_resolved": "26%"}, "mean bond length": {"bar": "missed, with an error in a change of 2.7% among films, against a bar of 2% and 22% for predicting no change", "least_change_taken_as_resolved": "4%"}, "mean coordination number": {"bar": "missed, with an error in a change of 13% (15% among films), against a bar of 10% and 69% for predicting no change", "least_change_taken_as_resolved": "17%"}}}, "atoms_in_the_cell": {"Al": 4, "Hf": 9, "O": 69, "Ta": 18}, "density_g_per_cm3": 7.556, "youngs_modulus_gpa": 96.717, "mean_coordination": 5.581, "mean_bond_length_angstrom": 2.001, "formation_energy_ev_per_atom": -3.212, "static_dielectric_constant": 14.989, "refractive_index": 2.029, "tauc_gap_ev": 4.798, "bulk_modulus_gpa": 73.769, "shear_modulus_gpa": 37.736, "electronic_dielectric_constant": 3.974, "hse06_gap_between_levels_at_gamma_ev": 4.634, "failures": [], "structure_from_the_learned_potential": {"cubic_cell_side_angstrom": 11.086, "positions_angstrom": {"Al": [[0.997, 7.999, 2.473], [2.24, 10.312, 4.014], [2.681, 0.762, 6.767], [8.508, 3.868, 0.327]], "Hf": [[9.911, 0.588, 0.606], [4.45, 7.937, 2.801], [1.979, 4.406, 10.206], [1.499, 9.89, 9.654], [9.288, 6.585, 2.478], [5.761, 4.54, 2.538], [5.341, 2.889, 5.466], [7.37, 7.392, 8.328], [5.662, 4.368, 9.719]], "O": [[5.682, 7.629, 4.773], [8.629, 10.095, 0.441], [4.523, 6.019, 2.878], [5.871, 8.974, 7.511], [0.866, 10.327, 0.565], [5.494, 6.341, 9.084], [6.503, 4.567, 4.671], [0.446, 5.771, 10.039], [10.896, 7.486, 1.226], [5.909, 2.216, 9.772], [4.002, 1.795, 6.339], [10.636, 3.823, 5.571], [9.264, 8.537, 3.094], [0.746, 9.587, 3.353], [1.111, 2.888, 3.555], [9.596, 0.159, 2.516], [10.512, 9.295, 5.667], [8.163, 10.176, 4.811], [1.31, 4.446, 1.083], [4.837, 3.118, 3.511], [6.825, 0.659, 2.25], [6.187, 10.735, 10.855], [6.743, 3.01, 7.327], [0.753, 9.944, 7.785], [10.951, 6.788, 6.698], [3.115, 10.91, 10.714], [8.806, 6.576, 9.349], [4.443, 4.541, 6.425], [10.205, 0.913, 4.874], [7.155, 3.235, 1.349], [1.731, 5.342, 5.277], [9.551, 2.123, 7.961], [2.974, 0.068, 2.65], [7.334, 6.038, 2.844], [11.025, 8.392, 9.551], [2.343, 2.23, 10.997], [7.767, 3.943, 9.755], [3.577, 7.337, 6.749], [2.207, 5.121, 8.242], [8.212, 7.552, 0.824], [2.653, 8.032, 2.005], [9.786, 2.767, 0.886], [1.191, 2.119, 6.889], [3.189, 5.984, 10.75], [0.417, 3.25, 9.522], [8.192, 1.482, 10.654], [10.235, 4.719, 3.13], [7.474, 0.346, 8.276], [10.874, 0.419, 9.796], [9.023, 6.38, 4.735], [5.301, 10.338, 5.019], [6.606, 8.587, 9.886], [7.195, 6.259, 6.747], [1.812, 0.517, 5.148], [5.119, 7.98, 0.768], [3.801, 3.491, 9.44], [4.615, 1.64, 0.669], [3.314, 8.912, 4.383], [3.108, 8.552, 9.577], [6.745, 1.523, 4.865], [3.296, 10.139, 6.815], [0.275, 6.877, 3.67], [2.214, 0.889, 8.647], [9.388, 5.346, 0.702], [6.312, 9.264, 2.536], [4.664, 0.233, 8.681], [5.496, 4.831, 0.428], [0.541, 1.513, 1.599], [8.751, 8.738, 7.734]], "Ta": [[6.522, 1.492, 0.658], [6.717, 10.976, 4.044], [4.29, 7.325, 10.303], [7.764, 2.252, 8.608], [7.07, 6.296, 4.874], [4.416, 8.939, 6.052], [0.415, 2.12, 5.118], [2.131, 0.597, 1.104], [7.138, 9.041, 0.786], [10.893, 5.679, 5.088], [0.257, 1.767, 8.565], [3.882, 1.577, 9.916], [10.569, 8.577, 7.343], [10.242, 6.874, 10.575], [2.969, 5.562, 6.657], [6.165, 10.319, 8.921], [0.108, 3.501, 2.031], [9.915, 10.042, 3.922]]}}, "structure_relaxed_by_dft": {"cubic_cell_side_angstrom": 11.011, "positions_angstrom": {"Al": [[0.995, 7.987, 2.427], [2.214, 10.265, 3.992], [2.652, 0.781, 6.709], [8.463, 3.808, 0.333]], "Hf": [[9.907, 0.57, 0.641], [4.422, 7.906, 2.779], [1.976, 4.347, 10.149], [1.477, 9.826, 9.61], [9.248, 6.567, 2.461], [5.708, 4.504, 2.469], [5.313, 2.886, 5.411], [7.31, 7.306, 8.218], [5.658, 4.311, 9.529]], "O": [[5.591, 7.587, 4.755], [8.612, 10.023, 0.481], [4.482, 5.982, 2.844], [5.822, 8.881, 7.439], [0.869, 10.306, 0.584], [5.448, 6.291, 8.952], [6.482, 4.508, 4.577], [0.451, 5.712, 9.99], [10.826, 7.459, 1.199], [5.875, 2.159, 9.73], [3.995, 1.796, 6.319], [10.477, 3.828, 5.581], [9.177, 8.525, 3.017], [0.725, 9.568, 3.301], [1.084, 2.899, 3.592], [9.479, 0.24, 2.555], [10.47, 9.22, 5.62], [8.081, 10.044, 4.829], [1.348, 4.418, 1.117], [4.786, 3.076, 3.461], [6.702, 0.672, 2.28], [6.187, 10.619, 10.794], [6.625, 3.072, 7.384], [0.706, 9.965, 7.746], [10.895, 6.756, 6.681], [3.091, 10.817, 10.622], [8.746, 6.48, 9.229], [4.43, 4.546, 6.355], [10.082, 0.898, 4.923], [7.12, 3.198, 1.359], [1.702, 5.266, 5.205], [9.503, 2.121, 7.826], [3.039, 0.067, 2.67], [7.275, 6.029, 2.779], [10.947, 8.327, 9.465], [2.343, 2.25, 10.909], [7.755, 3.898, 9.693], [3.472, 7.291, 6.741], [2.144, 5.024, 8.178], [8.223, 7.455, 0.73], [2.647, 8.02, 1.935], [9.734, 2.715, 0.915], [1.225, 2.176, 6.856], [3.17, 5.924, 10.672], [0.366, 3.207, 9.514], [8.153, 1.464, 10.564], [10.165, 4.718, 3.159], [7.458, 0.335, 8.171], [10.788, 0.401, 9.73], [8.944, 6.407, 4.698], [5.204, 10.292, 4.976], [6.584, 8.479, 9.814], [7.141, 6.14, 6.668], [1.765, 0.529, 5.124], [5.128, 7.915, 0.773], [3.795, 3.453, 9.307], [4.543, 1.559, 0.66], [3.231, 8.832, 4.366], [3.084, 8.476, 9.512], [6.754, 1.526, 4.924], [3.247, 10.087, 6.796], [0.278, 6.88, 3.641], [2.215, 0.908, 8.587], [9.382, 5.26, 0.721], [6.305, 9.178, 2.542], [4.664, 0.184, 8.614], [5.481, 4.782, 0.337], [0.599, 1.517, 1.644], [8.661, 8.711, 7.68]], "Ta": [[6.469, 1.461, 0.654], [6.664, 10.914, 4.065], [4.285, 7.259, 10.229], [7.751, 2.222, 8.547], [7.001, 6.261, 4.797], [4.34, 8.862, 6.023], [0.351, 2.14, 5.136], [2.213, 0.64, 1.12], [7.122, 8.95, 0.788], [10.805, 5.666, 5.058], [0.254, 1.748, 8.507], [3.868, 1.552, 9.788], [10.489, 8.543, 7.324], [10.144, 6.805, 10.495], [2.913, 5.506, 6.611], [6.176, 10.21, 8.846], [0.112, 3.496, 2.039], [9.833, 10.001, 3.922]]}}, "run_times": ["melt and quench on the learned potential PET-MAD-S 1.6 (with VASP's single points, to correct its pressure), 6 runs (99 to 100 atoms): 5,559 to 10,514 s each on 4 vCPUs (AMD EPYC).", "r²SCAN+rVV10 relaxation in VASP, 6 runs (99 to 100 atoms): 1,130 to 2,245 s each on 16 vCPUs (AMD EPYC, Intel Xeon).", "r²SCAN response to a field in VASP, 4 runs (99 to 100 atoms): 1,263 to 3,988 s each on 16 vCPUs (AMD EPYC, Intel Xeon).", "r²SCAN+rVV10 force constants in VASP, 4 runs (99 to 100 atoms): 452 to 1,654 s each on 16 vCPUs (AMD EPYC, Intel Xeon).", "r²SCAN+rVV10 elastic constants in VASP, 5 runs (99 to 100 atoms): 770 to 1,609 s each on 16 vCPUs (AMD EPYC, Intel Xeon).", "HSE06 levels in VASP, 4 runs (99 to 100 atoms): 280 to 321 s each on 16 vCPUs (AMD EPYC).", "r²SCAN optical spectrum in VASP, 4 runs (99 to 100 atoms): 437 to 731 s each on 16 vCPUs (AMD EPYC, Intel Xeon).", "r²SCAN+rVV10 elastic constants in VASP, with no result: 1,531 s on 16 vCPUs (AMD EPYC)."]}